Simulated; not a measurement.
{"formula": "LiAcPuO5", "space_group": "C2/c", "property": "relaxed structure and formation energy", "method": {"name": "r²SCAN+U (U = 1 eV on Pu)", "program": "dft", "known_error": "On 18 oxides and halides of Np and Pu in our tests, each left out of the fit of its elements' energies, it missed measured formation enthalpies by 0.04 eV per atom on average, but, partly against estimated enthalpies, it put some halides 0.05 to 0.27 too low."}, "notes": ["A learned potential took the relaxation's first steps, and DFT finished it. No distortion of lower symmetry was looked for, except any that an order of spins or orbitals brings, so the crystal may be unstable against one.", "The values with spin–orbit coupling rest on a further run, with no atom moved and the spins started along c. All the others leave it out.", "The hull is built from a list of measured and predicted phases of these elements, in the same method. Most of those were relaxed by a learned potential and then loosely by DFT, which in a few left the potential's cell as it was.", "The energies of the metals with a U, and of O₂, F₂ and Cl₂, each have a shift that is fitted to measured formation enthalpies.", "The density takes Pu's mass number as 244.", "A label such as O1 counts that element's sites, in the structure's order.", "The formation energy is relative to bcc Li, fcc Ac, Pu's fitted energy and O₂'s fitted energy.", "Our list of phases has no other structure of this formula, so none was compared.", "The moments on plutonium are the spins alone, without the orbital moment, which opposes the spin and is usually as large or larger. The real moments on plutonium, and their order, may be quite different, or they may vanish.", "Actinium and plutonium have no stable isotopes, so this crystal is radioactive.", "Its gap is called direct or indirect in the zone of the magnetic cell, which is twice as large as the crystal's primitive cell and folds its bands.", "The formation energy isn't corrected for spin–orbit coupling.", "In our tests on NpO₂ and PuO₂, the gap in r²SCAN+U was 0.9 to 1.4 eV too narrow (against the measured gaps in McCleskey et al., J. Appl. Phys. 113, 013515, 2013).", "With spin–orbit coupling a gap in r²SCAN+U is usually too narrow, so it needn't be nearer the real one than the gap without.", "r²SCAN+U can choose the wrong magnetic order, or give one to a crystal that really has none."], "caution": "Some of these results are doubtful; see the notes after them.", "structure": {"cell": {"a": 7.075, "b": 9.717, "c": 8.088, "beta": 116.59}, "sites": [["Li", "4e", 0, 0.0587, 0.25], ["Ac", "4e", 0, 0.4268, 0.25], ["Pu", "4c", 0.25, 0.25, 0], ["O", "4e", 0, 0.678, 0.25], ["O", "8f", 0.0486, 0.2057, 0.095], ["O", "8f", 0.2384, 0.4527, 0.0861]], "relaxed_in": "r²SCAN+U (U = 1 eV on Pu)", "before_relaxation": {"source": "a calculated one from the Alexandria database", "space_group": "C2/c", "cell": {"a": 7.246, "b": 9.743, "c": 8.037, "beta": 116.37}, "sites": [["Li", "4e", 0, 0.0583, 0.25], ["Ac", "4e", 0, 0.4285, 0.25], ["Pu", "4c", 0.25, 0.25, 0], ["O", "4e", 0, 0.6838, 0.25], ["O", "8f", 0.0572, 0.2063, 0.103], ["O", "8f", 0.2349, 0.455, 0.0808]]}}, "values": {"formation_energy_eV_per_atom": -2.957, "energy_above_hull_meV_per_atom": 51, "band_gap_eV": 1.46, "gap_is_direct": true, "least_direct_gap_eV": 1.46, "density_g_per_cm3": 7.45, "volume_Å3_per_atom": 15.54, "magnetic_order": "antiferromagnetic", "kind_of_order_is_decided_in_this_method": true, "net_moment_μB_per_formula_unit": 0.0, "band_gap_with_spin_orbit_eV": 1.12, "dimensions_of_bonding": 3, "is_polar": false, "nearest_neighbours_Å": {"Pu–O": 1.95, "Li–O": 2.01, "Ac–O": 2.44}, "neighbours": {"Li": "4 O (2 at 2.01 and 2 at 2.03 Å) [LiO₄ tetrahedron, angles 91 to 118°]", "Ac": "7 O at 2.44 to 2.74 Å", "Pu": "6 O (2 at 1.95, 2 at 2.10 and 2 at 2.12 Å) [PuO₆ octahedron, angles 82 to 98°]", "O1": "2 Pu at 2.12 Å (141° apart) and 1 Ac at 2.44 Å", "O2": "1 Pu at 1.95 Å, 1 Li at 2.03 Å and 1 Ac at 2.59 Å", "O3": "1 Li at 2.01 Å, 1 Pu at 2.10 Å and 2 Ac at 2.58 and 2.74 Å"}, "shortest_distances_of_other_pairs_Å": {"Li–Ac": 3.58, "Li–Pu": 3.61, "Ac–Pu": 3.66}, "lowest_mixture_of_other_formulas": [{"formula": "AcPuO4", "space_group": "C2/c", "share_of_atoms": 0.6, "formation_energy_eV_per_atom": -3.441, "structure_is_from": "our own calculations"}, {"formula": "Li5PuO6", "space_group": "C2/m", "share_of_atoms": 0.3, "formation_energy_eV_per_atom": -2.348, "structure_is_from": "Alexandria"}, {"formula": "Ac2O2(O2)", "space_group": "C2/m", "share_of_atoms": 0.075, "formation_energy_eV_per_atom": -3.186, "structure_is_by_analogy": true}, {"formula": "O2", "share_of_atoms": 0.025}], "energy_above_that_mixture_meV_per_atom": 51}, "notes_on_the_results": {"notes": ["Through its 4 O, Li shares an edge with 1 Ac, and corners with 4 Ac and 4 Pu. Through its 7 O, Ac shares edges with 1 Li, 2 Ac and 4 Pu, and corners with 4 Li. Through its 6 O, Pu shares edges with 4 Ac, and corners with 4 Li and 2 Pu (Pu–O–Pu 141°).", "Occupations of the f shells' natural orbitals, out of 1 for each spin, with U = 1 eV on Pu: Pu, majority 0.99, 0.98, 0.56, 0.42, 0.29, 0.20, 0.19 and minority 0.36, 0.26, 0.22, 0.14 × 2, 0.07, 0.00. These 5f orbitals are found without spin–orbit coupling, which would mix them, so the real states are combinations of them.", "The electrons with a U may settle in several states, and this is the lowest that a search found in this cell.", "Its band edges weren't searched for again with spin–orbit coupling, so its gap with that may be too wide."]}, "run_times": {"relaxation_and_ground_state": ["The learned potential PET-OMat, first guess at the structure, which DFT may not use (16 atoms): 9 s on 4 vCPUs (Intel Xeon).", "r²SCAN+U single point, 6 runs (16 atoms): from 11 s (45 k-points, light settings) to 2.0 min (45 k-points, spin-polarised) on 4 vCPUs (Intel Xeon), summing to 5.7 min.", "r²SCAN+U single point, 12 runs (spin-polarised): from 14 s (16 atoms, 45 k-points, light settings) to 99 s (32 atoms, 90 k-points) on 16 vCPUs, summing to 7.5 min.", "r²SCAN+U search for the lowest filling of the orbitals, 2 runs (spin-polarised, light settings): 20 s (16 atoms, 12 k-points) and 92 s (32 atoms, 6 k-points) on 4 vCPUs (Intel Xeon).", "r²SCAN+U relaxation (16 atoms, 45 k-points, spin-polarised, 13 steps): 2.0 min on 16 vCPUs (AMD EPYC).", "r²SCAN+U single point with band energies, 3 runs (32 atoms, spin-polarised): from 70 s (18 k-points, bands at 12 k-points) to 4.4 min (90 k-points, bands at 110 k-points) on 16 vCPUs, summing to 6.8 min.", "r²SCAN+U+SOC single point with band energies (32 atoms, 18 k-points, bands at 12 k-points): 8.0 min on 16 vCPUs (Intel Xeon).", "Together these used 7.0 vCPU-hours."]}}